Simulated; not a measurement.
{"reaction": "WF6(PH3) → WF6 + PH3", "what": "Loss of PH3 from hexafluoro(phosphine)tungsten as a neutral molecule, in the gas", "ligands": {"PH3": "phosphine"}, "about": "Each species is calculated as one uncharged molecule in vacuum, in its lowest form found, whatever its form in a real solid, liquid or vapour. Molecules are chosen to fill series, and some have never been made.", "series": ["Loss of L from WF6L as a neutral molecule, in the gas"], "method": {"program": "The DFT code, in Gaussian basis sets, with all electrons and scalar relativity (X2C).", "structures": "Shapes, conformers and spins were searched with the learned potential OrbMol-v2. The lowest few of each spin were then relaxed in PBE0-D3(BJ), which also gave the harmonic vibrations. That used x2c-TZVPPall on C and H, and the energies' basis on other atoms.", "energies": "Single points on those structures, each with a search for lower electronic states, in x2c-TZVPPall (quadruple zeta from K on) with added diffuse functions, and with no counterpoise correction. Open shells are unrestricted, and so is a singlet where that lowers it. Each species has the spin that is lowest in ωB97M-V, which is the main method. ωB97M(2) is a double hybrid.", "CCSD(T)": "On restricted Hartree–Fock orbitals, in x2c-TZVPPall, plus MP2's change on going to x2c-QZVPPall with added diffuse functions. Hf to Hg instead have cc-pwCVTZ-PP and cc-pwCVQZ-PP, with core potentials. The valence is correlated, with any shells just under it, and the rest is frozen. It isn't extrapolated to a complete basis.", "thermal_terms": "An ideal gas at 1 bar, of rigid rotors with PBE0-D3(BJ)'s unscaled harmonic vibrations. The entropy of modes under about 100 cm⁻¹ is damped by Grimme's formula. Only one conformer counts, so entropies and free energies of floppy molecules are rough. All the methods share these terms, and the spin–orbit shift.", "charges_and_bond_orders": "Intrinsic charges and spin populations come from the DFT code's own form of intrinsic atomic orbitals, and bond orders are Wiberg–Mayer indices in similar orbitals.", "spin_orbit_coupling": "Its shift is that of self-consistent two-component PBE0, in a triple-zeta basis with spin–orbit core potentials on heavy atoms. A light degenerate radical has its first-order lowering instead, and a free F, Cl or Br atom has its hydride's shift plus that lowering (an atom's from the DFT code's built-in PBE atom)."}, "check_against_measurements": "On 25 measured binding enthalpies of neutral ligands (mostly CO on transition metals, and amines and ethers on group 13), ωB97M-V is off by a mean of 13 kJ/mol (12%), and misses the marks that were set beforehand. Its changes between like molecules are 52% off, and 23 of the 27 clear ones have the right sign. The other methods' mean errors are PBE0-D3(BJ) 14% (a miss), r²SCAN-D4 17% (a miss), ωB97M(2) 27% (a miss), CCSD(T) 9.9% on 18. CCSD(T)'s leaves out 2 cases with a free Cu atom or opposed spins, withheld by a rule made after this check showed that such values can be far off.", "check_of_the_search": "Of 139 random reactions that were searched again, with 2.5 times the effort and other random starts, 0 of 263 species and 2 of 32 saddles came out over 4 kJ/mol lower. The largest fall in a barrier was 41 kJ/mol (13%). The reaction enthalpies moved by a mean of 0.1 kJ/mol (0.04%). That leaves out 1 whose repeat hadn't ended.", "products_less_reactants": {"enthalpy_at_298_K_kJ_per_mol": {"ωB97M-V": 0.2, "PBE0-D3(BJ)": 1.4, "r²SCAN-D4": 0.6, "ωB97M(2)": 0.3, "CCSD(T)": 0.7}, "agreement": "The 5 values leave its sign open, as at least one is within 4 kJ/mol of zero. They span 1 kJ/mol.", "its_parts_kJ_per_mol": {"ωB97M-V electronic energy": 5.2, "spin–orbit shift": 0.0, "PBE0-D3(BJ) zero-point energy": -1.7, "heating to 298 K": -3.4}, "PBE0-D3(BJ)_entropy_at_298_K_J_per_mol_K": 79, "ωB97M-V_Gibbs_energy_at_1_bar_kJ_per_mol": {"298 K": -23, "500 K": -44, "700 K": -65}, "D3(BJ)_dispersion's_part_of_PBE0's_value_kJ_per_mol": 6.0}, "the_broken_bond_in_PBE0-D3(BJ)": {"ligand": "PH3", "binds": "not bonded to the centre", "distances_Å": {"W–P": 4.661}, "bond_order": 0.0, "ligand's_intrinsic_charge_e": 0.0, "ligand's_Bader_charge_e": 0.02, "electronic_energy_to_part_the_unrelaxed_fragments_kJ_per_mol": 6, "their_relaxation_afterwards_kJ_per_mol": {"the rest": 0, "the ligand": 0}}, "ceilings_on_the_rate": {"method": "A rough ceiling, as no path was searched: the equilibrium constant, times the rate at which the two products would rejoin if every collision of hard spheres 5 Å across did so, and at most kT/h. A barrier to rejoining, a change of spin or the need to line up makes the real rate lower, perhaps by powers of ten. It's the forward rate alone, in the high-pressure limit, so a small molecule at a reactor's pressure can be far slower, and a surface far faster. The rates aren't checked against measurements, and an error of 10 kJ/mol changes one 8-fold at 300 °C. The methods share their entropies, whose error can be tenfold too, and isn't in the spread.", "200 °C": "In every method it's at the cap that kT/h sets, 10^13.0 per s, so the energies don't limit it.", "300 °C": "In every method it's at the cap that kT/h sets, 10^13.1 per s, so the energies don't limit it.", "400 °C": "In every method it's at the cap that kT/h sets, 10^13.1 per s, so the energies don't limit it."}, "species": [{"species": "WF6(PH3)", "name": "hexafluoro(phosphine)tungsten", "formula": "H3F6PW", "spin": "singlet", "starts_relaxed": {"by the learned potential": 32, "by DFT, until clearly higher": 5}, "in_PBE0-D3(BJ)": {"bonds_to_the_centre": [{"ligand": "F", "count": 6, "distances_Å": {"W–F": 1.831}, "bond_order": 0.82, "relaxed_force_constant_N_per_m": 516, "ligand's_intrinsic_charge_e": -0.41}, {"ligand": "PH3", "count": 1, "binds": "not bonded to the centre", "distances_Å": {"W–P": 4.661}, "bond_order": 0.0, "ligand's_intrinsic_charge_e": 0.0}], "angles_degrees": {"F–W–F": [90, 180]}, "centre's_charge_e": {"intrinsic": 2.48, "Bader": 3.57}, "dipole_moment_D": 0.58, "highest_filled_level_eV": -7.92, "orbital_gap_eV": 3.41, "zero_point_energy_kJ_per_mol": 102.6, "entropy_at_298_K_J_per_mol_K": 484, "strongest_harmonic_infrared_bands_[cm⁻¹,km/mol]": [[246, 104], [714, 826], [1132, 23], [2409, 35], [2420, 84]], "atoms_Å": "W 0.000 0.000 0.000; F -0.328 0.848 -1.590; F -0.147 1.598 0.881; F -1.796 -0.284 0.217; F 1.796 0.283 -0.220; F 0.145 -1.597 -0.884; F 0.324 -0.851 1.589; P 2.878 1.500 3.345; H 1.608 0.932 3.627; H 3.214 0.480 2.417; H 2.358 2.353 2.338"}}, {"species": "WF6", "name": "tungsten hexafluoride", "formula": "F6W", "spin": "singlet", "starts_relaxed": {"by the learned potential": 16, "by DFT, until clearly higher": 3}, "in_PBE0-D3(BJ)": {"bonds_to_the_centre": [{"ligand": "F", "count": 6, "distances_Å": {"W–F": 1.831}, "bond_order": 0.82, "relaxed_force_constant_N_per_m": 517, "ligand's_intrinsic_charge_e": -0.41}], "angles_degrees": {"F–W–F": [90, 180]}, "centre's_charge_e": {"intrinsic": 2.49, "Bader": 3.57}, "dipole_moment_D": 0.0, "highest_filled_level_eV": -12.77, "orbital_gap_eV": 8.29, "zero_point_energy_kJ_per_mol": 38.1, "entropy_at_298_K_J_per_mol_K": 353, "strongest_harmonic_infrared_bands_[cm⁻¹,km/mol]": [[246, 103], [716, 837]], "atoms_Å": "W 0.000 0.000 0.000; F -1.248 -1.282 -0.390; F 1.213 -0.853 -1.074; F 1.245 1.285 0.390; F -1.214 0.851 1.075; F 0.573 -0.989 1.431; F -0.570 0.990 -1.431"}}, {"species": "PH3", "name": "phosphine", "formula": "H3P", "smiles": "P", "spin": "singlet"}], "notes_on_the_results": {"remarks": ["In the lowest form found, PH3 is only loosely held, over 1.3 times the sum of the covalent radii from the centre."]}, "run_times": ["search over shapes, conformers and spins, with the learned potential OrbMol-v2, 3 runs (4 to 11 atoms): 8 to 61 s each on 4 vCPUs (AMD EPYC).", "PBE0-D3(BJ) relaxations and vibrations, in the DFT code (11 atoms): 930 s on 8 vCPUs (AMD EPYC).", "single points in four functionals, with PBE0's charges and bond orders, in the DFT code (11 atoms): 127 s on 8 vCPUs (AMD EPYC).", "PBE0-D3(BJ) relaxations and vibrations, in the DFT code, 2 runs (4 to 7 atoms): 8 to 402 s each on 4 vCPUs (AMD EPYC).", "single points in four functionals, with PBE0's charges and bond orders, in the DFT code, 2 runs (4 to 7 atoms): 8 to 54 s each on 4 vCPUs (AMD EPYC).", "PBE0 single points without and with spin–orbit coupling, in the DFT code, 3 runs (4 to 11 atoms): 3 to 13 s each on 4 vCPUs (AMD EPYC).", "CCSD(T) in a triple-zeta basis, and MP2 in a quadruple-zeta one, in the DFT code, 2 runs (7 to 11 atoms): 54 to 370 s each on 16 vCPUs (AMD EPYC).", "CCSD(T) in a triple-zeta basis, and MP2 in a quadruple-zeta one, in the DFT code (4 atoms): 4 s on 4 vCPUs (AMD EPYC).", "PBE0-D3(BJ) single points of the two unrelaxed fragments, in the DFT code (7 atoms): 11 s on 4 vCPUs (AMD EPYC)."]}